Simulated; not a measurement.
{"formula": "V2PtGa", "space_group": "P4/mmm", "property": "plasma frequency and Fermi velocity", "method": {"name": "r²SCAN", "program": "The DFT code and BoltzTraP2 26.3.1", "known_error": "In our tests on 28 metals, its plasma frequencies missed the measured ones by 13% in the median and were mostly too high, most of all in the magnets Fe and FeSn, at 1.7 and 2.6 times the measured."}, "notes": ["BoltzTraP2 interpolated the bands from 565 irreducible k-points. The sums over the Fermi surface are at 300 K, without spin–orbit coupling. The plasma frequency is Drude's, unscreened. All electrons are taken to have one mean free path λ, which isn't calculated. Correlations that make electrons heavier are left out.", "These are the figures of the magnetic order that is given, and can change much with that order.", "The remaining notes are on the crystal's structure and ground state.", "r²SCAN can give a metal moments that are too large, or that the real one lacks, and can choose the wrong order."], "structure": {"cell": {"a": 3.713, "c": 4.152}, "sites": [["V", "2e", 0, 0.5, 0.5], ["Pt", "1a", 0, 0, 0], ["Ga", "1c", 0.5, 0.5, 0]], "relaxed_in": "r²SCAN", "starting_structure": "a calculated one from the Alexandria database"}, "values": {"plasma_frequency_eV": 5.02, "rms_fermi_velocity_1e5_m_per_s": 4.28, "resistivity_times_mean_free_path_1e-16_ohm_m2": 9.06, "lowest_plasma_frequency_eV": 4.56, "highest_plasma_frequency_eV": 5.23, "resistivity_times_mean_free_path_along_best_axis_1e-16_ohm_m2": 8.53, "resistivity_times_mean_free_path_along_worst_axis_1e-16_ohm_m2": 10.4}, "ground_state": {"method": "r²SCAN", "program": "dft", "energy_above_hull_meV_per_atom": 18, "magnetic_order": "antiferromagnetic"}, "notes_on_the_results": {"notes": ["The plasma frequency is 5.23 eV in the ab plane and 4.56 along c, with a root mean square of 5.02. On their own k-mesh, these sums have 0.75 states per eV and atom at the Fermi level.", "The resistivity times λ is 8.53 × 10⁻¹⁶ Ω m² in the ab plane and 10.4 along c, with a harmonic mean of 9.06."]}, "run_times": {"this_property": ["r²SCAN single point with band energies, 3 runs (4 atoms, 3,872 k-points, spin-polarised): from 15 s (bands at 225 k-points) to 18 s (bands at 320 k-points) on 16 vCPUs (AMD EPYC), summing to 51 s.", "BoltzTraP2, band interpolation and Boltzmann transport, 2 runs (4 atoms, 10 bands): 11 s (225 irreducible k-points) and 12 s (565 irreducible k-points) on 4 vCPUs (AMD EPYC).", "Together these used 15 vCPU-minutes."]}}